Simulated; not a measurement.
{"formula": "Rb2SrNp2O7", "space_group": "I4/mmm", "property": "relaxed structure and formation energy", "method": {"name": "r²SCAN", "program": "dft", "known_error": "On compounds of Pa to Cm in our tests, with or without rVV10, it missed over 50 measured formation enthalpies by 0.07 to 0.08 eV per atom and 147 volumes by 2.2% on average."}, "notes": ["A learned potential took the relaxation's first steps, and DFT finished it. No distortion of lower symmetry was looked for, except any that an order of spins or orbitals brings, so the crystal may be unstable against one.", "The values with spin–orbit coupling rest on a further run, with no atom moved and the spins started along c. All the others leave it out. With Pa to Cm we haven't tested the coupling's effect on the formation energy against measurement, and it can differ much between functionals and between programs.", "The hull is built from a list of measured and predicted phases of these elements, in the same method. Most of those were relaxed by a learned potential and then loosely by DFT, which in a few left the potential's cell as it was.", "In our tests the cohesive energies of Th to Cm missed by up to 1 eV per atom.", "A label such as O1 counts that element's sites, in the structure's order.", "The formation energy is relative to bcc Rb, fcc Sr (ferromagnetic in r²SCAN, unlike the real metal; the moments lower that metal by about 8 meV per Sr atom), α-Np and O₂ molecules.", "Our list of phases has no other structure of this formula, so none was compared.", "A partly filled 5f shell has several states in r²SCAN, and a calculation can end in one that is up to 0.1 eV per atom above the lowest, with another gap and another ranking of the magnetic orders.", "The moments on neptunium are the spins alone, without the orbital moment, which opposes the spin and is usually as large or larger. The real moments on neptunium, and their order, may be quite different, or they may vanish.", "Neptunium has no stable isotope, so this crystal is radioactive.", "With spin–orbit coupling a gap in r²SCAN is usually too narrow, so it needn't be nearer the real one than the gap without.", "r²SCAN can choose the wrong magnetic order, or give one to a crystal that really has none."], "values": {"formation_energy_eV_per_atom": -2.958, "energy_above_hull_meV_per_atom": 52, "cohesive_energy_eV_per_atom": 5.62, "band_gap_eV": 0.14, "gap_is_direct": false, "least_direct_gap_eV": 0.8, "density_g_per_cm3": 6.65, "volume_Å3_per_atom": 17.57, "magnetic_order": "antiferromagnetic", "kind_of_order_is_decided_in_this_method": true, "net_moment_μB_per_formula_unit": 0.0, "formation_energy_with_spin_orbit_eV_per_atom": -2.977, "band_gap_with_spin_orbit_eV": 0.0, "dimensions_of_bonding": 3, "is_polar": false, "nearest_neighbours_Å": {"Np–O": 1.96, "Sr–O": 2.85, "Rb–O": 2.86}, "neighbours": {"Rb": "9 O (1 at 2.86, 4 at 3.07 and 4 at 3.25 Å)", "Sr": "12 O (8 at 2.85 and 4 at 3.07 Å) [SrO₁₂ cuboctahedron]", "Np": "6 O (1 at 1.96, 1 at 2.11 and 4 at 2.18 Å) [NpO₆ octahedron, uneven bonds, angles 83 to 97°]", "O1": "2 Np at 2.11 Å (180° apart) and 4 Sr at 3.07 Å", "O2": "1 Np at 1.96 Å and 5 Rb (1 at 2.86 and 4 at 3.07 Å)", "O3": "2 Np at 2.18 Å (166° apart), 2 Sr at 2.85 Å and 2 Rb at 3.25 Å"}, "shortest_distances_of_other_pairs_Å": {"Sr–Np": 3.73, "Rb–Np": 3.75}, "lowest_mixture_of_other_formulas": [{"formula": "Rb2NpO4", "space_group": "I4/mmm", "share_of_atoms": 0.583, "formation_energy_eV_per_atom": -2.708, "structure_is_from": "the Materials Project"}, {"formula": "SrNpO3", "space_group": "Pnma", "share_of_atoms": 0.417, "formation_energy_eV_per_atom": -3.433, "structure_is_from": "OQMD"}], "energy_above_that_mixture_meV_per_atom": 52}, "structure": {"cell": {"a": 4.338, "c": 22.411}, "sites": [["Rb", "4e", 0, 0, 0.1907], ["Sr", "2a", 0, 0, 0], ["Np", "4e", 0, 0, 0.4057], ["O", "2b", 0, 0, 0.5], ["O", "4e", 0, 0, 0.3182], ["O", "8g", 0, 0.5, 0.0826]], "relaxed_in": "r²SCAN", "before_relaxation": {"source": "a calculated one from the Alexandria database", "space_group": "I4/mmm", "cell": {"a": 4.349, "c": 22.807}, "sites": [["Rb", "4e", 0, 0, 0.1917], ["Sr", "2a", 0, 0, 0], ["Np", "4e", 0, 0, 0.4065], ["O", "2b", 0, 0, 0.5], ["O", "4e", 0, 0, 0.3193], ["O", "8g", 0, 0.5, 0.083]]}}, "notes_on_the_results": {"notes": ["Through its 12 O, Sr shares faces with 4 Sr and 8 Np, and corners with 4 Sr. Through its 6 O, Np shares faces with 4 Sr, and corners with 5 Np (Np–O–Np 166 to 180°). That count leaves out Rb.", "The band gap is indirect, from Γ to the zone-boundary point k = (0.5, 0.5, 0). The least direct gap lies at the zone-boundary point k = (0.5, 0.5, 0). r²SCAN puts the filled 5f levels of neptunium too high and the empty ones too low, so the real gap may be much wider than r²SCAN's, as it was by 1.5 to 2 eV in our tests of three dioxides. Here k is in the reciprocal axes of the conventional cell.", "With spin–orbit coupling it has no gap, as the valence and conduction bands overlap by at least 0.49 eV."]}, "run_times": {"relaxation_and_ground_state": ["The learned potential PET-OMat, first guess at the structure, which DFT may not use (12 atoms): 10 s on 4 vCPUs (AMD EPYC).", "r²SCAN single point, 6 runs (12 atoms): from 16 s (128 k-points, light settings) to 2.7 min (243 k-points, spin-polarised) on 4 vCPUs (Intel Xeon), summing to 5.5 min.", "r²SCAN single point, 15 runs (spin-polarised): from 12 s to 83 s (both of those: 24 atoms, 64 k-points, light settings) on 16 vCPUs, summing to 10 min.", "r²SCAN relaxation (12 atoms, 243 k-points, spin-polarised, 7 steps): 61 s on 16 vCPUs (Intel Xeon).", "r²SCAN single point with band energies (12 atoms, 243 k-points, bands at 66 k-points, spin-polarised): 41 s on 16 vCPUs (Intel Xeon).", "r²SCAN single point with band energies, 2 runs (12 atoms, spin-polarised): 63 s (64 k-points, bands at 9 k-points) and 2.2 min (243 k-points, bands at 7 k-points) on 4 vCPUs (Intel Xeon).", "r²SCAN+SOC single point with band energies (12 atoms, 64 k-points, bands at 9 k-points): 89 s on 16 vCPUs (Intel Xeon).", "Together these used 4.1 vCPU-hours."]}}